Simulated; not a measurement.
{"formula": "Fe5Ga", "space_group": "Cmmm", "property": "optical response and colour of a metal", "method": {"name": "r²SCAN", "program": "dft", "known_error": "In our tests on 21 metals, its reflectance near 633 nm missed the measured one by 4 percentage points in the median, but by 19 to 28 in copper, TiN and AuAl₂, and in an earlier test by 38 in VN."}, "notes": ["The spectrum is that of independent particles, without local fields or spin–orbit coupling. The free electrons' damping isn't calculated, but taken as 0.1 eV. The transitions between bands are smeared by 0.1 eV, and their lifetimes, which would smooth peaks and dips, are left out.", "A reflectance is a flat surface's at normal incidence, and the colour is that of its mirror reflection in daylight. They and ε are means over polarisations. The film is free-standing and has that mean ε, and the sunlight is AM1.5G. The sphere is far smaller than the wavelength, and a value for a range is a mean over photon energy. The dip is the lowest clear local minimum from 390 to 750 nm, and its place is only rough.", "These are the figures of the magnetic order that is given, and can change much with that order. The plasma energy and colour can be far off if the moments are false.", "The lowest plasmon is taken as the first energy at which ε₁ rises through zero with an ε₂ under 2, or under 5 if that zero is sharp. The strongest peak of energy loss can lie far higher. Over 8 eV ε₁ often grazes zero, so the plasmon can be many eV wide, and another zero could have counted. Its energy hasn't been tested against measurement.", "The remaining notes are on the crystal's structure and ground state.", "r²SCAN puts the magnetic metals Cr, Fe and Co too low in energy beside many of their compounds, so one that has been made can seem unstable, most of all where that element is among its competing phases.", "r²SCAN can give a metal moments that are too large, or that the real one lacks, and can choose the wrong order."], "structure": {"cell": {"a": 3.978, "b": 11.902, "c": 3.063}, "sites": [["Fe", "2a", 0, 0, 0], ["Fe", "4i", 0, 0.329, 0], ["Fe", "4j", 0, 0.1637, 0.5], ["Ga", "2c", 0.5, 0, 0.5]], "relaxed_in": "r²SCAN", "starting_structure": "a calculated one from the Alexandria database"}, "values": {"unscreened_plasma_energy_of_free_electrons_eV": 5.63, "least_unscreened_plasma_energy_over_polarisations_eV": 5.51, "polarisation_of_plasmon_and_onset": "none, as they are those of the mean ε", "lowest_plasmon_eV": 16.6, "interband_onset_eV": null, "reflectance_percent": {"450 nm": 50, "550 nm": 53, "633 nm": 55, "650 nm": 56}, "permittivity_at_633_nm": {"ε1": -3.2, "ε2": 17}, "dip_in_reflectance": {"wavelength_nm": 390, "reflectance_percent": 49}, "interband_ε2": {"0.5 eV": 55, "0.75 eV": 42, "1 eV": 31, "1.25 eV": 28, "1.5 eV": 20, "2 eV": 17, "3 eV": 14, "5 eV": 6.2}, "plasmonic_quality_−ε1/ε2_at_633_nm": 0.19, "colour_CIELAB": {"L*": 78, "a*": 1, "b*": 4, "C*": 4}, "sunlight_absorbed_by_an_opaque_piece_percent": 37, "daylight_through_a_10_nm_film_percent": 27, "width_of_hyperbolic_range_eV": 0.0, "absorption_of_a_small_sphere_in_water_um2_per_um3": {"400 to 700 nm": 17, "700 to 1350 nm": 5.4}, "mean_interband_ε2_from_800_to_2500_nm": 34}, "ground_state": {"method": "r²SCAN", "program": "dft", "energy_above_hull_meV_per_atom": 23, "magnetic_order": "ferromagnetic"}, "notes_on_the_results": {"notes": ["The free electrons' plasma energy is 5.63 eV (5.6 along a, 5.5 along b and 5.8 along c). The mean ε₁ first rises through zero at 6.15 eV, but with an ε₂ of 4.7 that is too damped to count as a plasmon. With such a loss a zero counts only if its width is under a fifth of its energy, and this one's width is 3.89 eV. The lowest zero that is sharp, or has little loss, is the plasmon at 16.60 eV.", "Up to 8 eV, the mean ε₂ of the transitions between bands has a local peak of 6.9 at 7.0 eV. It is already over 1 at 0.3 eV, the lowest energy that is looked at, so no onset is given. A clear window, in which it stays under 1 just above the plasmon, is looked for only where the plasmon lies under 5 eV.", "At 633 nm, depending on the polarisation, it reflects 54% along a, 55% along b and 57% along c, a contrast of 2 points by the unrounded values.", "The absorption of a small sphere of it in water has no strong, clear peak between 0.5 and 5 eV, but rises to 81 μm² per μm³ by 5 eV. The sphere's plasmon needs ε₁ near −3.5 and a small ε₂.", "From 5.78 eV to 6.43 eV, ε₁ is negative for one polarisation and positive for another, and that is the widest of several such stretches. But to count as hyperbolic it has to be larger in size than ε₂ in both, and no such range is 0.05 eV wide. Within that stretch it comes nearest at 6.07 eV, where ε is −0.64 + 4.2i along a, −0.72 + 4.8i along b and 0.79 + 5.1i along c.", "The remaining notes are on the crystal's structure and ground state.", "The crystal lies 23 meV per atom above another structure of this formula, one built by analogy with a form of Fe₄GaAl, in space group C2/m."]}, "run_times": {"this_property": ["r²SCAN single point with independent-particle optics (6 atoms, 1,188 k-points, 49 empty bands, spin-polarised): 68 min on 4 vCPUs (AMD EPYC)."]}}